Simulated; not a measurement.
{"formula": "AgAl3As2Se2", "space_group": "P-4m2", "property": "point defect", "of": {"defect": "V on Al's site", "site": ["Al", "2f", 0.5, 0.5, 0.2622]}, "method": {"name": "r²SCAN supercell at one k-point, searched from several starting structures in PBEsol, corrected for its size, and set against HSE06's band edges", "program": "VASP 6.6.1, with our DFT code for the band edges and the permittivity, and pydefect 0.10.1 for the correction", "known_error": "Twenty-nine levels of Ti to Cu, nearly all in tetrahedral semiconductors, were 0.2 eV from measured ones on average, but both in gaps of over 3.5 eV were 0.8 too high; formation energies were 0.5 eV off for Schottky and Frenkel pairs, nearly all in halides, and a like calculation of neutral oxygen vacancies was 0.8 eV off."}, "notes": ["The remaining notes are on the crystal's structure and ground state.", "r²SCAN puts Cu's and Ag's filled d levels too high, so such a compound's gap is typically 0.6 to 1.1 eV too narrow, and can close."], "caution": "Some of these results are doubtful; see the notes after them.", "structure": {"cell": {"a": 3.989, "c": 11.963}, "sites": [["Ag", "1a", 0, 0, 0], ["Al", "1d", 0, 0, 0.5], ["Al", "2f", 0.5, 0.5, 0.2622], ["As", "2g", 0, 0.5, 0.3806], ["Se", "2g", 0, 0.5, 0.8536]], "relaxed_in": "r²SCAN", "starting_structure": "a calculated one, made by putting other elements into a structure from the Materials Project or the Crystallography Open Database and relaxing it with the learned potential PET-OMat"}, "values": {"host_band_gap_eV": 2.06, "stable_charges": [1, 0, -1], "further_charges_may_be_stable": true, "transition_levels": [{"charges": "+1/0", "above_valence_band_eV": 0.26, "below_conduction_band_eV": 1.81}, {"charges": "0/-1", "above_valence_band_eV": 1.4, "below_conduction_band_eV": 0.67}], "formation_energy_with_fermi_level_at_valence_band_top_eV": {"+2": 1.26, "+1": 0.8, "0": 1.05, "-1": 2.45, "-2": 5.34}, "formation_energy_with_fermi_level_in_mid_gap_eV": 1.05, "growth_for_these_energies": {"favours_the_defect": "most", "chemical_potentials_from_elements_at_0_K_eV": {"V": -1.28, "Al": -1.22}, "in_equilibrium_with": ["the phases into which the crystal would decompose, in its place", "solid AlAs from the Materials Project", "solid VAs from the Materials Project"]}, "unpaired_electrons": {"+1": 1, "0": 2, "-1": 3}, "capture_of_a_carrier": {"charge_before": -1, "captures": "hole", "zero_phonon_line_eV": 1.4, "relaxation_energy_eV": 0.25, "mean_phonon_energy_meV": 28, "huang_rhys_factor": 9.3, "classical_barrier_to_nonradiative_capture_eV": 1.28, "emission_peak_if_radiative_eV": 1.14, "emission_width_at_300_K_eV": 0.28}}, "ground_state": {"method": "r²SCAN", "program": "our DFT code", "energy_above_hull_meV_per_atom": 18, "magnetic_order": "none"}, "notes_on_the_results": {"notes": ["Charges from +2 to −2 were calculated, in a supercell of 64 atoms whose images lie 11.3 Å apart. There, at one mean-value k-point, away from Γ, VASP relaxed 28 defect structures with PBEsol, and then, with r²SCAN, the best at each charge that the defect held. A relaxation stops, often at its first step in the second functional, once it is predicted to gain under 4 meV more in the first or 8 meV in the second, and that gain is counted. One that runs out of steps may have up to 50 meV left. The size correction (after Kumagai and Oba) uses a static permittivity of 8.9 to 9.4 by axis. Of two sites it is on the one that is lowest at a charge of +2, by 0.42 eV in PBEsol. Its other charges were started only there, and on another site its levels may differ.", "Aligned by the mean electrostatic potential, HSE06's valence-band top lies 0.34 eV below r²SCAN's, and its conduction-band bottom 0.08 eV above r²SCAN's, whose gap is 1.64 eV with the supercell's settings. Unless it is said below, a deep level stays put while those edges move, so its depth changes by that edge's shift.", "At a charge of +1, with one unpaired electron and 74% of the atoms' spin on one V, it has 2 Se at 2.38 Å and 2 As at 2.46 Å, where Al had 2 Se at 2.43 Å and 2 As at 2.45 Å. At a charge of 0, with two unpaired electrons and 91% of the atoms' spin on one V, it has 2 Se at 2.46 Å and 2 As at 2.49 Å, where Al had 2 Se at 2.43 Å and 2 As at 2.45 Å. At a charge of −1, with three unpaired electrons and 94% of the atoms' spin on one V, it has 2 Se at 2.52 Å and 2 As at 2.56 Å, where Al had 2 Se at 2.43 Å and 2 As at 2.45 Å, and lies 0.3 Å off the site.", "These energies put the crystal 18 meV per atom above its competing phases of other formulas, which is within the functional's error, so it is taken as level with them, which narrows the chemical potentials' range or fixes them.", "At a charge of −1 the defect can capture a hole from the valence-band top, which frees 1.40 eV. The atoms then move, by 2.9 amu^½ Å in mass-weighted distance, and give 0.25 eV to phonons, so the emission peaks at 1.14 eV. Of that relaxation, 0.05 eV is the correction for the cell's size, mostly for the ions' polarisation beyond it. The motion and its forces are only those within the cell. By the forces that set off that motion, the phonons' mean energy is 28 meV, and so the Huang–Rhys factor is 9.3. That makes the band 0.20 eV wide at half its height in the cold, and 0.28 eV at 300 K. The two states' parabolas cross 1.3 eV up, which is the classical barrier to capture without light. Any error in HSE06's gap passes into these energies. Stiff modes rule the phonons' mean energy, so the Huang–Rhys factor is a lower bound. This isn't the light of a transition within V's own d or f shells, which wasn't calculated. In our tests in GaN, this method's emission peaks were 0.15 to 0.9 eV too low.", "Where V has a partly filled d or f shell, its levels are less sure, since r²SCAN misplaces such a shell. At a charge of +2 a state with two unpaired electrons lay lowest in PBEsol, but had some of its charge in a band. So the one that was kept, with no unpaired electrons, may be an excited state, and that charge more stable than it seems.", "At a charge of +2 and −2, where it isn't stable, the last carriers may be the band's own, which only so small a cell holds near the defect. The level (+1/0) lies inside r²SCAN's own valence band, and would leave the gap if it moved with that edge to HSE06's. Only the nearest neighbours are listed, so longer bonds may be left out."]}, "run_times": {"this_property": ["Our DFT code, r²SCAN single point (8 atoms, 50 k-points): 8 s on 4 vCPUs (AMD EPYC).", "Our DFT code, HSE06 single point with band energies (8 atoms, 50 k-points, bands at 2 k-points): 29 s on 16 vCPUs (AMD EPYC).", "Our DFT code, r²SCAN single point with band energies (8 atoms, 150 k-points, bands at 4 k-points): 11 s on 4 vCPUs (AMD EPYC).", "Our DFT code, r²SCAN DFPT Γ-point phonons, permittivity and Born charges with their ground state (8 atoms, 100 k-points, further k-points of its own for the field's response): 30 s on 16 vCPUs (AMD EPYC).", "pydefect, finite-size charge corrections, 27 runs: 2 to 4 s each on 4 vCPUs (AMD EPYC), summing to 74 s.", "Its runs, timed or not, include those on the perfect crystal, and any on an element, but not those behind its hull of competing phases."]}}